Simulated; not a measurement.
{"formula": "NiGa", "space_group": "Pm-3m", "property": "relaxed structure and ground state", "method": {"name": "AM05", "program": "VASP 6.6.1", "in_general": "The crystal is relaxed with density functional theory in VASP, a plane-wave PAW code, using AM05, a GGA functional, with spin. DFT starts from a learned potential's guess (PET-MAD or PET-OMat) where that lies near the starting structure, and from the starting structure too where the guess goes far. A few collinear magnetic orders are tried wherever a moment survives, and the relaxation keeps the starting symmetry unless such an order lowers it. All this is at 0 K, for perfectly ordered crystals, without zero-point energy, spin–orbit coupling, a Hubbard U or long-range dispersion forces. VASP gives the energies, forces and stresses, and our own optimiser moves the atoms and the cell, with the stress corrected for the finite cutoff."}, "values": {"volume_Å3_per_atom": 11.83, "density_g_per_cm3": 9.01, "formation_energy_eV_per_atom": -0.438, "band_gap_eV": 0.0, "magnetic_order": "none"}, "structure": {"cell": {"a": 2.871}, "sites": [["Ni", "1a", 0, 0, 0], ["Ga", "1b", 0.5, 0.5, 0.5]], "relaxed_in": "AM05", "starting_structure": "a measured one from the Crystallography Open Database", "before_relaxation": {"space_group": "Pm-3m", "cell": {"a": 2.886}, "sites": [["Ni", "1a", 0, 0, 0], ["Ga", "1b", 0.5, 0.5, 0.5]]}}, "measured": ["Measured at an unlisted temperature: a = 2.886 Å (Guérin and Guivarc’h, Journal of Applied Physics 66, 2122, 1989; COD 1523760). The relaxed volume is 1.6% smaller."], "notes_on_the_results": {"notes": ["Relaxed NiGa: space group Pm-3m, 2 atoms in the primitive cell, 11.83 Å³ per atom, 9.01 g/cm³", "Neighbours: Ni has 8 Ga at 2.49 Å and 6 Ni at 2.87 Å. Ga has 8 Ni at 2.49 Å and 6 Ga at 2.87 Å.", "Formation energy: −0.438 eV per atom, from ferromagnetic fcc Ni (space group Fm-3m) and α-Ga (space group Cmce).", "Magnetism: no moments. No lower state came from starting with parallel spins.", "Band gap (AM05): none, so it is a metal. The density of states at the Fermi level, averaged over about 0.1 eV, is 0.41 per eV per atom."]}, "run_times": {"this_calculation": ["VASP, AM05 single point, 3 runs (2 atoms, light settings): from 11 s (13×13×13 k-mesh, spin-polarised) to 12 s (256 k-points, spin-polarised) on 16 vCPUs, summing to 34 s.", "The learned potential PET-OMat, finite-difference Hessian to precondition DFT's relaxation, 2 runs (2 atoms): 11 s each on 4 vCPUs (AMD EPYC).", "VASP, AM05 relaxation, 2 runs (2 atoms, 3 steps): 31 s (2,048 k-points) and 43 s (4,394 k-points) on 16 vCPUs (AMD EPYC).", "VASP, AM05 single point with band energies (2 atoms, 2,048 k-points, bands at 176 k-points): 14 s on 16 vCPUs (Intel Xeon).", "Together these used 34 vCPU-minutes."]}}